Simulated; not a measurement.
{"series": "Metals at charge +4 in amorphous LaAlO₃", "what_changes": "the metal", "about": "These values are gathered from the members' own records, and the series may have further members that aren't given here. A pair of members is compared in the methods that have both. The methods disagree on it if two put it in opposite orders, each by more than any stated margin, and it's otherwise too close to tell if one is within that margin. Signs are counted likewise. A percentage is null where the mean size is within the margin. Agreement between methods doesn't show that they're right.", "quantities": [{"quantity": "the barrier to moving 10 Å from the lowest site, in eV", "methods_and_checks": ["Plane-wave PAW DFT, at Γ, as means over one to four periodic amorphous cells. The cells were quenched by a learned potential, or built by bond switching with an assumed chemistry and annealed by one, and then relaxed by DFT. r²SCAN found the structures. The other methods are single points at its lowest sites and its one or two highest tops, and may themselves prefer others. DD-PBE0 is PBE0 with 1/ε∞ of exact exchange. The guest is one added atom, and a charge is the whole cell's. The barriers missed their check, as singly charged ions' barriers in SiO₂ and As₂Se₃ were about a quarter too low, and most other films and charges are unchecked. Cells scatter by about 20%, and barriers over 2.8 eV are usually too high, as lower chains are missed."], "members": [{"member": "Ti", "note": "r²SCAN's cells give 3.36 and 4.94. Some have doubts on their state or path.", "r²SCAN": 4.15, "r²SCAN+rVV10": 4.14, "PBEsol": 3.75, "HSE06": 4.18, "DD-PBE0": 4.24}, {"member": "Zr", "note": "r²SCAN's cells give 3.88 and 5.48. Some have doubts on their state or path.", "r²SCAN": 4.68, "r²SCAN+rVV10": 4.68, "PBEsol": 4.33, "HSE06": 4.69, "DD-PBE0": 4.72}, {"member": "Hf", "note": "r²SCAN's cells give 3.96 and 5.24.", "r²SCAN": 4.6, "r²SCAN+rVV10": 4.6, "PBEsol": 4.26, "HSE06": 4.59, "DD-PBE0": 4.63}, {"member": "W", "note": "r²SCAN's cells give 3.46 and 4.75. Some have doubts on their state or path.", "r²SCAN": 4.11, "r²SCAN+rVV10": 4.12, "PBEsol": 3.63, "HSE06": 4.15, "DD-PBE0": 4.22}], "agreement": {"margin": 0.15, "all methods": {"on_each_member's_sign": {"agree": 4, "disagree": 0}, "on_each_pair's_order": {"agree": 4, "disagree": 0, "too_close_to_tell": 2}}, "r²SCAN+rVV10 against r²SCAN": {"on_each_member's_sign": {"agree": 4, "disagree": 0}, "on_each_pair's_order": {"agree": 4, "disagree": 0, "too_close_to_tell": 2}, "mean_difference": 0.0, "mean_absolute_difference_as_percent_of_the_mean_size": 0.1, "mean_absolute_difference_in_changes_between_members_as_percent_of_their_mean_size": 2.8}, "PBEsol against r²SCAN": {"on_each_member's_sign": {"agree": 4, "disagree": 0}, "on_each_pair's_order": {"agree": 4, "disagree": 0, "too_close_to_tell": 2}, "mean_difference": -0.393, "mean_absolute_difference_as_percent_of_the_mean_size": 9.0, "mean_absolute_difference_in_changes_between_members_as_percent_of_their_mean_size": 21.8}, "HSE06 against r²SCAN": {"on_each_member's_sign": {"agree": 4, "disagree": 0}, "on_each_pair's_order": {"agree": 4, "disagree": 0, "too_close_to_tell": 2}, "mean_difference": 0.0175, "mean_absolute_difference_as_percent_of_the_mean_size": 0.5, "mean_absolute_difference_in_changes_between_members_as_percent_of_their_mean_size": 7.9}, "DD-PBE0 against r²SCAN": {"on_each_member's_sign": {"agree": 4, "disagree": 0}, "on_each_pair's_order": {"agree": 4, "disagree": 0, "too_close_to_tell": 2}, "mean_difference": 0.0675, "mean_absolute_difference_as_percent_of_the_mean_size": 1.5, "mean_absolute_difference_in_changes_between_members_as_percent_of_their_mean_size": 13.4}}}]}